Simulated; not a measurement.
{"film": "amorphous InGaZnO₄ (cooled at 3 K/ps)", "defect": "an oxygen vacancy", "method": "Plane-wave PAW DFT in VASP 6.6.1, with the potentials In_d, Ga_d_GW, Zn, O and H, at 450 eV, in a periodic amorphous cell of about 72 metal atoms, made self-consistent at the one k-point (¼, ¼, ¼). Each run begins with a rough one in PBEsol, which in a charged cell gives a BRMIX warning, as it starts from neutral atoms. Every run is a single point at a structure that r²SCAN relaxed in our DFT code, in a cell that a learned potential had quenched. A defect's structure is a minimum from a search about one site. It needn't be the lowest there, nor its charge the stable one. The cell has one defect for about 100 O, and a uniform background cancels any charge. Its O are matched to the perfect film's by the least movement, which also names any vacant site, and a distance from the defect is from the nearest of that site and its H. r²SCAN and LAK are meta-GGAs, and HSE06 is a screened hybrid. A quadrupole coupling, as NMR sees it, is C_Q = eQV_zz/h, where V_zz is the largest principal value in size of the electric field gradient at the nucleus, with the atoms at rest and no spin. η is that tensor's asymmetry, from 0 to 1, and near 1 the sign of C_Q means little. Q is 2.85783 for ²H, −25.58 for ¹⁷O, 772 for ¹¹⁵In, 107 for ⁷¹Ga and 122 for ⁶⁷Zn, in mb (Pyykkö, Mol. Phys. 116, 1328, 2018), the last good to 8%. The cores are frozen, so their polarisation is left out. The atoms described are any H, any hydroxyl's O, the nearest metal to any H on metal and, where electrons are trapped, the nearby metal or pair of metals whose spheres gain most s electrons in r²SCAN. Beside an H, those must also match the metals that hold the electrons in our DFT code. If that leaves no O or no metal, the most changed one is added, which is that within 4 Å whose 1s level the defect moves most, up or down. In, Ga and Zn count as bonded to O within 2.65, 2.35 and 2.5 Å, and to H within 2.45, 2.2 and 2.25, and H to O within 1.3.", "film's_making": "The film is modelled by 8 cubic, periodic and stoichiometric cells of 168 atoms, with no surface and no hydrogen of their own. A learned potential cooled each from a melt, at 3 K/ps from 1,900 to 700 K, at no pressure. r²SCAN relaxed the cells to zero pressure, though a cube keeps a shear stress of about 1 GPa, and aged them: it put a vacancy (neutral, and +2) or a proton at each O, or a hydride beside each metal atom, relaxed, undid that and relaxed again, and kept any form that was over 0.04 eV lower with no O–O or metal–metal bond. A wider search can still find lower ones. A sputtered or ALD film isn't made so, and its structure may differ.", "known_errors": "Against PySCF's r²SCAN with all electrons in 11 small molecules, the gradients at In, Ga and Zn were on average 10 to 12% too small with the usual potentials, and 2 to 4% with semicore ones, which free the next s and p shells. With either they were about 4% too small at O, and 3% too large at H. In four cells of amorphous InGaZnO₄, semicore potentials raised In's by 10%, Ga's by 9% and Zn's by 4%. No value here is corrected for that. In five defects' cells with the usual potentials, a cutoff of 600 eV or four k-points moved an element's in r²SCAN by under 1% on average. No larger cell was tried, and no second code has repeated a film.", "lab_check": "Against seven measured couplings of Zn, Ga and O in crystalline oxides and hydroxides, r²SCAN's median miss was 20%, which misses our bar of 15%, LAK's 20% and HSE06's 18%. r²SCAN's were 20 to 26% too small at three Ga, 43% at the one Zn, and up to 17% too large at three O. With semicore potentials, which we tried afterwards, its median miss was 18%. We found none at In or H, or in a film.", "series": "Quadrupole couplings: oxygen vacancies in amorphous InGaZnO₄ (cooled at 3 K/ps)", "cell": {"name": "cell 6, site 91", "atoms_with_no_defect": "In24 Ga24 Zn24 O96", "side_Å": 12.9, "film's_density_g/cm³": 5.88}, "charge": "0", "metals_about_the_vacant_site_in_the_perfect_film": "InGaZn", "atoms_within_4_Å_of_the_defect_or_described_below,_by_their_numbers_in_this_cell,_xyz_in_Å": "the vacant site: 0.00 0.00 0.00; Zn 71: 0.12 0.04 -1.52; In 19: -0.88 0.77 1.13; O 133: 1.97 0.59 -1.54; Ga 24: 1.03 -1.97 1.30; O 94: -0.46 -2.77 0.36; O 110: -0.20 -1.12 2.63; O 120: 2.25 -0.64 1.82; O 131: 1.27 2.77 0.38; O 135: 1.10 -1.79 -2.47; O 100: 2.28 -2.37 -0.13; Ga 45: 2.63 1.92 -0.53; O 111: 0.28 1.54 2.99; O 132: -0.60 0.31 -3.39; O 83: -2.88 1.91 -0.62; O 104: -2.96 0.25 1.88; O 112: -1.39 3.04 1.40; In 0: 0.65 -3.44 -1.27; In 9: 3.16 -1.21 -1.86; Zn 48: 2.03 2.35 2.33", "nuclei": [{"nucleus": "¹⁷O of atom 112", "is": "the most changed O within 4 Å", "neighbours_(and_how_many_O_each_metal_has)": "Ga at 1.83 Å (4 O), Ga at 1.84 Å (4 O), In at 2.33 Å (4 O)", "from_the_defect_Å": 3.62, "in_the_perfect_film": "Ga at 1.84 Å (4 O), Ga at 1.86 Å (4 O), In at 2.16 Å (5 O)", "moved_from_there_Å": 0.11, "in_the_perfect_film_in_r²SCAN": {"C_Q_MHz": 5.87, "η": 0.55}, "C_Q_MHz": {"r²SCAN": 5.33, "LAK": 5.07, "HSE06": 5.51}, "η": {"r²SCAN": 0.62, "LAK": 0.62, "HSE06": 0.62}}, {"nucleus": "¹¹⁵In of atom 19", "is": "a metal with a share of the trapped electrons", "neighbours": "O at 2.26, 2.32, 2.33 and 2.51 Å; nearest metal Zn at 2.93 Å", "from_the_defect_Å": 1.63, "in_the_perfect_film": "O at 2.05, 2.11, 2.16, 2.16 and 2.36 Å; nearest metal Ga at 3.03 Å", "moved_from_there_Å": 0.45, "s_electrons_gained_in_r²SCAN": 0.18, "in_the_perfect_film_in_r²SCAN": {"C_Q_MHz": 200, "η": 0.51}, "C_Q_MHz": {"r²SCAN": -245, "LAK": -253, "HSE06": -261}, "η": {"r²SCAN": 0.32, "LAK": 0.31, "HSE06": 0.32}}], "other_atoms_within_4_Å": {"columns": "the atom (and its neighbours), its distance from the defect in Å, C_Q in MHz in the perfect film in r²SCAN, the same here in r²SCAN, LAK and HSE06, and η here in r²SCAN", "rows": ["Zn 71 (3 O, was 4 O) 1.52 25.3 25.9 26.8 26.6 0.31", "O 133 (InGaZn) 2.57 -2.67 3.17 2.87 3.45 0.73", "Ga 24 (5 O) 2.58 13.1 24.4 24.6 25.1 0.51", "O 94 (InGaZn, was In2GaZn) 2.83 5.61 4.47 4.18 4.73 0.85", "O 110 (In3Ga) 2.87 1.33 1.61 1.50 1.69 0.89", "O 120 (InGa2) 2.96 4.79 -4.32 -4.11 -4.47 0.91", "O 131 (Ga2Zn) 3.07 -5.32 -4.98 -4.76 -5.19 0.81", "O 135 (In2GaZn) 3.24 1.85 1.87 1.79 1.91 0.38", "O 100 (In3Ga) 3.29 3.54 3.45 3.33 3.51 0.61", "Ga 45 (4 O) 3.30 22.0 23.6 23.8 24.6 0.39", "O 111 (In3Zn) 3.38 2.52 -2.18 -2.07 -2.29 0.64", "O 132 (InGaZn) 3.46 5.12 5.73 5.40 5.90 0.21", "O 83 (InGaZn) 3.51 -2.97 3.58 3.47 3.72 0.95", "O 104 (In2Zn2) 3.51 4.19 3.11 2.99 3.22 0.38", "In 0 (5 O) 3.72 102 97 98 102 0.65", "In 9 (6 O) 3.86 -118 103 102 108 0.77", "Zn 48 (5 O, was 4 O) 3.88 16.9 9.5 9.6 9.6 0.67"]}, "run_times": ["r²SCAN ground state, with core levels and field gradients, in VASP, 2 runs (167 to 168 atoms): 761 to 799 s each on 16 vCPUs (AMD EPYC, Intel Xeon).", "LAK ground state, with core levels and field gradients, in VASP (167 atoms): 859 s on 16 vCPUs (Intel Xeon).", "HSE06 ground state, with core levels and field gradients, in VASP (167 atoms): 3,888 s on 16 vCPUs (AMD EPYC)."]}